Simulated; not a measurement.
{"formula": "Y2TiPt3Al4", "space_group": "P-4m2", "property": "plasma frequency and Fermi velocity", "method": {"name": "r²SCAN", "program": "The DFT code and BoltzTraP2 26.3.1", "known_error": "In our tests on 28 metals, its plasma frequencies missed the measured ones by 13% in the median and were mostly too high, most of all in the magnets Fe and FeSn, at 1.7 and 2.6 times the measured."}, "notes": ["BoltzTraP2 interpolated the bands from 276 irreducible k-points. The sums over the Fermi surface are at 300 K, without spin–orbit coupling. The plasma frequency is Drude's, unscreened. All electrons are taken to have one mean free path λ, which isn't calculated. Correlations that make electrons heavier are left out."], "values": {"plasma_frequency_eV": 3.96, "rms_fermi_velocity_1e5_m_per_s": 4.03, "resistivity_times_mean_free_path_1e-16_ohm_m2": 13.7, "lowest_plasma_frequency_eV": 2.78, "highest_plasma_frequency_eV": 4.43, "resistivity_times_mean_free_path_along_best_axis_1e-16_ohm_m2": 11.4, "resistivity_times_mean_free_path_along_worst_axis_1e-16_ohm_m2": 22.9}, "structure": {"cell": {"a": 4.107, "c": 11.056}, "sites": [["Y", "2g", 0, 0.5, 0.2516], ["Ti", "1a", 0, 0, 0], ["Pt", "1b", 0.5, 0.5, 0], ["Pt", "2g", 0, 0.5, 0.6314], ["Al", "1c", 0.5, 0.5, 0.5], ["Al", "1d", 0, 0, 0.5], ["Al", "2g", 0, 0.5, 0.8535]], "relaxed_in": "r²SCAN", "starting_structure": "a calculated one from the Alexandria database"}, "ground_state": {"method": "r²SCAN", "program": "dft", "energy_above_hull_meV_per_atom": 108, "magnetic_order": "none"}, "notes_on_the_results": {"notes": ["The plasma frequency is 4.43 eV in the ab plane and 2.78 along c, with a root mean square of 3.96. On their own k-mesh, these sums have 0.69 states per eV and atom at the Fermi level.", "The resistivity times λ is 11.4 × 10⁻¹⁶ Ω m² in the ab plane and 22.9 along c, with a harmonic mean of 13.7."]}, "run_times": {"this_property": ["r²SCAN single point with band energies (10 atoms, 256 k-points, bands at 50 k-points): 39 s on 4 vCPUs (Intel Xeon).", "r²SCAN single point with band energies, 4 runs (10 atoms, 256 k-points): from 7 s (bands at 115 k-points) to 53 s (bands at 320 k-points) on 16 vCPUs, summing to 84 s.", "BoltzTraP2, band interpolation and Boltzmann transport, 3 runs (10 atoms, 9 bands): from 4 s (50 irreducible k-points) to 6 s (276 irreducible k-points) on 4 vCPUs (AMD EPYC), summing to 15 s.", "Together these used 26 vCPU-minutes."]}}